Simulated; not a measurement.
{"formula": "Ba3GeO5", "space_group": "I4/mcm", "property": "band gap under pressure", "method": {"name": "r²SCAN, from cells of slightly less and more volume with the shape and atoms relaxed, at 0 K", "program": "dft", "known_error": "In our tests of r²SCAN on nine mostly stiff crystals without moments, the gap's dE/d ln V was on average 1.0 eV from the measured one and its dE/dP 7 meV per GPa, though a soft crystal's error per GPa can be many times that."}, "notes": ["The remaining notes are on the crystal's structure and ground state.", "The gap in r²SCAN is typically 20 to 30% too narrow, by our tests."], "structure": {"cell": {"a": 7.316, "c": 11.639}, "sites": [["Ba", "4a", 0, 0, 0.25], ["Ba", "8h", 0.1819, 0.6819, 0], ["Ge", "4b", 0, 0.5, 0.25], ["O", "4c", 0, 0, 0], ["O", "16l", 0.1348, 0.6348, 0.3424]], "relaxed_in": "r²SCAN", "starting_structure": "a calculated one from the Materials Project"}, "values": {"gap_slope_with_pressure_meV_per_GPa": 38.5, "gap_slope_with_log_volume_eV": -2.98, "least_direct_gap_slope_with_log_volume_eV": -2.98, "hydrostatic_bulk_modulus_GPa": 77.4}, "ground_state": {"method": "r²SCAN", "program": "dft", "energy_above_hull_meV_per_atom": 0, "band_gap_eV": 3.65, "magnetic_order": "none"}, "notes_on_the_results": {"notes": ["With 2% less and more volume (steps of 0.02 in ln V), and the shape and atoms relaxed, the pressure changes by +1.62 and −1.48 GPa, which is a bulk modulus of 77.4 GPa. Each 1% of volume changes a by 0.40% and c by 0.19%.", "The r²SCAN gap changes by +60 meV when squeezed and by −60 meV when stretched, so dE/d ln V is −2.98 eV and dE/dP is 38.5 meV per GPa.", "The gap stays direct, so the least direct gap has nearly the same slope."]}, "run_times": {"this_property": ["r²SCAN relaxation in a fixed cell, 5 runs (18 atoms, 5×5×5 k-mesh): from 7 s (1 step) to 27 s (4 steps) on 16 vCPUs, summing to 81 s.", "r²SCAN single point with band energies, 3 runs (18 atoms, bands at 32 k-points): from 9 s (3×3×3 k-mesh) to 10 s (32 k-points) on 4 vCPUs (AMD EPYC), summing to 29 s.", "Together these used 24 vCPU-minutes."]}}